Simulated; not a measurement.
{"formula": "Y4Mg3Pd", "space_group": "P4/mmm", "property": "Bader charges", "method": {"name": "r²SCAN, with Bader's analysis of the density", "program": "our DFT code", "known_error": "In our tests on over 100 crystals, our DFT code's and VASP's mean charges of an element differed by 0.01 e in the median, and by about 0.3 e at most, in perchlorates, where our DFT code's match a calculation with all the electrons."}, "notes": ["Sites are numbered by element in the order of the structure's list, and are given only where an element's atoms differ by 0.05 e or more.", "A Bader charge is not an oxidation state: in a salt it's usually smaller, and in an alloy it also counts how the atoms share the space.", "Our own script averages the atoms' charges, and gives any maximum of the density on a bond between two like atoms of a non-metal or metalloid to those atoms.", "Electrons between the atoms, as in an electride, count as an atom's unless the density has a maximum there."], "caution": "The crystal's structure or ground state is in some doubt; see the notes after the results.", "values": {"mean_charges_e": {"Y": 1.15, "Mg": -0.8, "Pd": -2.2}, "charges_of_unlike_sites_e": {"Y1": 0.93, "Y2": 1.37, "Mg1": -0.87, "Mg2": -0.76}, "mean_basin_volumes_Å3": {"Y": 21.6, "Mg": 29.0, "Pd": 33.6}}, "structure": {"cell": {"a": 3.672, "c": 15.348}, "sites": [["Y", "2g", 0, 0, 0.1304], ["Y", "2g", 0, 0, 0.3932], ["Mg", "1c", 0.5, 0.5, 0], ["Mg", "2h", 0.5, 0.5, 0.2589], ["Pd", "1d", 0.5, 0.5, 0.5]], "relaxed_in": "r²SCAN", "starting_structure": "a calculated one from the Alexandria database"}, "ground_state": {"method": "r²SCAN", "program": "our DFT code", "energy_above_hull_meV_per_atom": 27, "magnetic_order": "antiferromagnetic", "kind_of_order_is_decided_in_this_method": false}, "notes_on_the_results": {"notes": ["The remaining notes are on the crystal's structure and ground state.", "The magnetic order is undecided, since the lowest states are too close to rank with confidence. Only some starts reach its moments, and DFT often gives such a metal moments that the real one lacks, so this one's may not be real."]}, "run_times": {"this_property": ["Our DFT code, r²SCAN single point with Bader charges (8 atoms, 484 k-points, spin-polarised): 1.9 min on 4 vCPUs (AMD EPYC)."]}}